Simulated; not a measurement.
{"title": "Zn dissolved in Hf", "series": ["Guests in Hf, between the sites", "Guests in Hf, on the host's site", "Zn in elemental metals, between the sites", "Zn in elemental metals, on the host's site"], "method": "Plane-wave PAW DFT in our DFT code, in a neutral periodic cell of the ideal crystal, of fixed size, at 0 K, with no zero-point energy or spin–orbit coupling. The learned potential PET-MAD-S 1.6 proposed starting structures, and gives none of the values. r²SCAN relaxed them with quicker settings: a 2×2×2 k-mesh, a smearing of 0.2 eV, coarser grids, larger cores for a host's late metals, and plane waves that fade out around 390 eV. r²SCAN's energies are single points at those structures, on a 5×5×5 mesh (interpolated from a coarser one) with that cutoff at 390 eV and a search for lower electronic and magnetic states, and are extrapolated from a smearing of 0.1 eV to none. PBEsol, RPBE and optB86b-vdW gave single points on the coarse mesh, with spin only where r²SCAN has moments and with those structures stretched to each one's own lattice, and take r²SCAN's correction for the mesh. As a second code, VASP repeated r²SCAN's single points on the coarse mesh, at 600 eV and with its own PAW datasets, and takes the same correction. It's left out where its run seems to have lost the guest's moment, or didn't converge.", "definitions": "A solution energy is that of putting one guest atom in the crystal, and is positive where that costs energy. The guest comes from hexagonal close-packed Zn. A removed host atom joins the host. A relaxation volume is by how much the defect would swell the crystal at a fixed shape (which the bulk modulus also assumes), from the cell's pressure. The strain energy is roughly what that swelling would take off the solution energy, and hasn't been taken off. A route's highest saddle includes the making of any vacancy, and so is its activation energy in equilibrium, along its easiest direction. Routes and sites that aren't listed aren't compared, and may be lower.", "known_errors": "These solution energies haven't been checked against measurements. Fast diffusers' activation energies in Ti and Zr were on average 24% off the measured ones. That misses our mark for the values. In metals, solutes' activation energies by vacancies were on average 6% off the measured ones, and their differences 74%. That misses our mark for the differences. In tests, a final mesh 1.6 times as dense moved 9 solution energies by 0.03 eV on average (0.9% of their size, and 0.06 eV at most). Cells of twice the size moved 15 solution energies by 0.05 eV on average (1.4% of their size, and 0.19 eV at most). VASP in our DFT code's place moved 9 solution energies by 0.01 eV on average (0.3% of their size, and 0.03 eV at most).", "host": {"name": "Hf", "structure": "hexagonal close-packed", "space_group": "P6_3/mmc (194)", "r²SCAN lattice constants, Å": [3.199, 3.199, 5.047], "r²SCAN bulk modulus, GPa": 110, "supercell": "96 sites, at least 12.79 Å from their images"}, "sites": {"on the Hf site": {"solution energy, eV": {"r²SCAN": 0.05, "PBEsol": 0.0, "RPBE": 0.04, "optB86b-vdW": -0.01, "r²SCAN in VASP": 0.07}, "agreement": "r²SCAN, PBEsol, RPBE and optB86b-vdW put it from -0.01 to 0.05 eV, a spread of 120% of r²SCAN's value, and differ on its sign.", "in r²SCAN": {"guest's nearest atoms' distances, Å": {"Hf": [3.08, 3.08, 3.08, 3.09, 3.09, 3.09, 3.16, 3.16, 3.16, 3.16, 3.16, 3.16]}, "guest's moment, μB": 0.0, "relaxation volume, Å³": -8.0, "those distances in the perfect crystal, Å": {"Hf": [3.13, 3.13, 3.13, 3.13, 3.13, 3.13, 3.2, 3.2, 3.2, 3.2, 3.2, 3.2]}, "guest's distance from the site, Å": 0.0, "largest move of a host atom, Å": 0.05, "strain energy of the fixed cell, eV": 0.01, "atoms around the guest (x y z from it, Å)": "Hf -1.57 -0.90 -2.49; Hf 0.00 1.82 -2.49; Hf 0.00 1.82 2.49; Hf -1.57 -0.91 2.50; Hf 1.57 -0.91 -2.49; Hf 1.58 -0.91 2.50; Hf 1.55 -2.75 0.00; Hf 3.16 0.04 0.00; Hf -1.55 -2.75 0.00; Hf 1.61 2.72 0.00; Hf -3.16 0.04 0.00; Hf -1.61 2.72 0.00"}}, "added, as an interstitial": {"solution energy, eV": {"r²SCAN": 2.42, "PBEsol": 2.47, "RPBE": 2.46, "optB86b-vdW": 2.48, "r²SCAN in VASP": 2.36}, "agreement": "r²SCAN, PBEsol, RPBE and optB86b-vdW put it from 2.42 to 2.48 eV, a spread of 2% of r²SCAN's value.", "in r²SCAN": {"form": "The guest lies off the sites, 1.89 Å from the nearest.", "guest's nearest atoms' distances, Å": {"Hf": [2.46, 2.46, 2.57, 2.57, 2.71, 2.71]}, "guest's moment, μB": 0.0, "relaxation volume, Å³": 20.8, "atoms around the guest (x y z from it, Å)": "Hf -1.72 -0.50 -1.68; Hf 0.42 -1.74 1.68; Hf -1.39 1.59 1.45; Hf 2.08 -0.41 -1.45; Hf 1.89 1.43 1.32; Hf 0.30 2.35 -1.32; Hf -2.76 -1.32 1.14; Hf 0.24 -3.05 -1.14", "strain energy of the fixed cell, eV": 0.07}}}, "compared": {"lowest of these sites": {"r²SCAN": "Hf site", "PBEsol": "Hf site", "RPBE": "Hf site", "optB86b-vdW": "Hf site", "r²SCAN in VASP": "Hf site"}, "each route's highest saddle over the guest on its lowest site, eV": {"as an interstitial": {"r²SCAN": 2.93, "PBEsol": 2.95, "RPBE": 3.01, "optB86b-vdW": 2.99, "r²SCAN in VASP": 2.86}, "by vacancies": {"r²SCAN": 3.38, "PBEsol": 3.14, "RPBE": 3.05, "optB86b-vdW": 3.11, "r²SCAN in VASP": 3.44}}, "lowest of these routes": {"r²SCAN": "as an interstitial", "PBEsol": "as an interstitial", "RPBE": "as an interstitial", "optB86b-vdW": "as an interstitial", "r²SCAN in VASP": "as an interstitial"}}, "run_times": ["r²SCAN relaxation of the perfect supercell, in our DFT code (96 atoms): 105 s on 16 vCPUs (AMD EPYC).", "r²SCAN single points at the full cutoff, on the fine mesh with a search for lower electronic states, and on the coarse mesh, in our DFT code (96 atoms): 1,167 s on 32 vCPUs (AMD EPYC).", "single points in PBEsol, RPBE, optB86b-vdW, in our DFT code (96 atoms): 333 s on 8 vCPUs (AMD EPYC).", "relaxations of a reference crystal or molecule in each functional, in our DFT code, 4 runs (2 atoms): 5 to 14 s each on 8 vCPUs (AMD EPYC).", "a search for single sites' forms with the learned potential PET-MAD-S 1.6, which only proposes structures (96 atoms): 45 s on 4 vCPUs (AMD EPYC).", "r²SCAN relaxations of one site, in our DFT code (96 atoms): 361 s on 8 vCPUs (AMD EPYC 9755).", "r²SCAN single points at the full cutoff, on the fine mesh with a search for lower electronic states, and on the coarse mesh, in our DFT code, 4 runs (96 to 97 atoms): 47 to 56 s each on one H100.", "single points in PBEsol, RPBE, optB86b-vdW, in our DFT code, 2 runs (96 to 97 atoms): 16 to 26 s each on one H100.", "a search for forms and paths with the learned potential PET-MAD-S 1.6, which only proposes structures (97 atoms): 447 s on 8 vCPUs (AMD EPYC).", "a stretch of the search for the lowest path, which is many r²SCAN relaxations and elastic bands, in our DFT code (97 atoms): 1,453 s on one H100."]}